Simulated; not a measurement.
{"series": "The residual resistivity of HfSi (FeB type) with defects, about 6 for each 100 of all the crystal's sites", "what_changes": "the defect", "about": "These values are gathered from the members' own records, and the series may have further members that aren't given here. A pair of members is compared in the methods that have both. The methods disagree on it if two put it in opposite orders, each by more than any stated margin, and it's otherwise too close to tell if one is within that margin. Signs are counted likewise. A percentage is null where the mean size is within the margin. Agreement between methods doesn't show that they're right.", "quantities": [{"quantity": "the residual resistivity, in µΩ·cm", "methods_and_checks": ["The Kubo–Greenwood formula on plane-wave DFT in VASP, with our own extrapolation from an added scattering rate η to none, in three random supercells of about 200 sites, with their atoms at rest after relaxations by a learned potential and then PBEsol. The cells' scatter leaves a value unsure by several per cent or more, in all the methods alike, so close members' order is unsure. We didn't calculate whether a crystal would hold so much disorder. We compared about 680 of our results with about 3 defects for each 100 sites, in PBEsol, with the dilute limit by another method and program, which they needn't match exactly. In hosts with ample carriers, about 530 defects with no spin gave a median of 0.99 times that limit, with four fifths between 0.78 and 1.22 times, and all between 0.3 and 2.5. Another 70 weak scatterers, whose limit is under 5 µΩ·cm, gave 0.8 to 2.3 times, and 34 that were run with spin 0.2 to 1.9. In semimetals and other hosts with few carriers, 46 gave 0.1 to 3.3 times. That leaves out the cases that we call unresolved and ten whose guests lay in another place, and no larger amount was compared. The functionals share these errors, so their spread is no bound on them. This method narrowly passed its lab check on crystals. r²SCAN (or PBEsol, for three with moments) was off by a factor of 1.32 on average, where our limit for passing is 1.35, against the measured residual resistivities of 21 crystals with 2 to 26% of vacancies or solutes. It gave 0.6 to 1.3 times the measured value, but 3.5 times for one nitride whose perfect crystal is unstable. It put in the right order all ten pairs that differ only in amount, and whose measured values differ by over 20%. None had interstitials or exchanged atoms, and none was of NiAl, TiN, Ru, Mo, Rh or Ir."], "members": [{"member": "Hf on sites of Si", "note": "The perfect crystal should give zero, but gives 17 µΩ·cm in r²SCAN, 18 µΩ·cm in PBEsol and 18 µΩ·cm in LDA, as the fit can take low transitions between a crystal's own bands for scattering. But these cells' spectrum in PBEsol is flat on average up to 0.3 eV, and each method's value is within 10% of what its lowest 0.05 eV gives with no fit, so the fit probably doesn't err so here. Spin–orbit coupling, which these values lack, raised the resistivity of a lone defect of their sort by 51% in our other runs.", "r²SCAN": 172.0, "PBEsol": 169.0, "LDA": 168.0}, {"member": "Si on sites of Hf", "note": "The perfect crystal should give zero, but gives 17 µΩ·cm in r²SCAN, 18 µΩ·cm in PBEsol and 18 µΩ·cm in LDA, as the fit can take low transitions between a crystal's own bands for scattering. This value may be too high by about as much. Spin–orbit coupling, which these values lack, raised the resistivity of a lone defect of their sort by 59% in our other runs. In the relaxation up to 13 of a cell's atoms on sites moved by over 0.6 Å, so many of its defects may have changed their form, and the name says only how they began. A relaxation stopped early, with forces of up to 0.10 eV/Å and pressures of up to 0.1 GPa.", "r²SCAN": 155.0, "PBEsol": 154.0, "LDA": 155.0}, {"member": "vacancies on sites of Hf", "note": "The perfect crystal should give zero, but gives 17 µΩ·cm in r²SCAN, 18 µΩ·cm in PBEsol and 18 µΩ·cm in LDA, as the fit can take low transitions between a crystal's own bands for scattering. But these cells' spectrum in PBEsol is flat on average up to 0.3 eV, and each method's value is within 10% of what its lowest 0.05 eV gives with no fit, so the fit probably doesn't err so here. Spin–orbit coupling, which these values lack, raised the resistivity of a lone defect of their sort by 44% in our other runs.", "r²SCAN": 184.0, "PBEsol": 181.0, "LDA": 182.0}, {"member": "vacancies on sites of Si", "note": "The perfect crystal should give zero, but gives 17 µΩ·cm in r²SCAN, 18 µΩ·cm in PBEsol and 18 µΩ·cm in LDA, as the fit can take low transitions between a crystal's own bands for scattering. This value may be too high by about as much. Spin–orbit coupling, which these values lack, raised the resistivity of a lone defect of their sort by 42% in our other runs.", "r²SCAN": 149.0, "PBEsol": 147.0, "LDA": 147.0}], "agreement": {"margin": 2.0, "all methods": {"on_each_member's_sign": {"agree": 4, "disagree": 0}, "on_each_pair's_order": {"agree": 6, "disagree": 0}}, "PBEsol against r²SCAN": {"on_each_member's_sign": {"agree": 4, "disagree": 0}, "on_each_pair's_order": {"agree": 6, "disagree": 0}, "mean_difference": -2.25, "mean_absolute_difference_as_percent_of_the_mean_size": 1.4, "mean_absolute_difference_in_changes_between_members_as_percent_of_their_mean_size": 5.7}, "LDA against r²SCAN": {"on_each_member's_sign": {"agree": 4, "disagree": 0}, "on_each_pair's_order": {"agree": 6, "disagree": 0}, "mean_difference": -2.0, "mean_absolute_difference_as_percent_of_the_mean_size": 1.2, "mean_absolute_difference_in_changes_between_members_as_percent_of_their_mean_size": 9.8}}}]}